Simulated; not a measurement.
{"formula": "Ti4NiInN2", "space_group": "P-6m2", "property": "orbital make-up of the electronic states", "method": {"name": "r²SCAN, with Löwdin's projections of the states", "program": "our DFT code", "known_error": "In our tests on 61 crystals, our DFT code and VASP agreed within 0.05 eV on a centre and 1 point on a share nine times in ten, but another choice of orbitals often changes a share by 10 to 60% of itself, and typically moves a centre by 0.1 eV, or by 0.3 for an early metal's d and 0.7 for a metal's p."}, "notes": ["Our DFT code projects the states on free atoms' orbitals, made orthogonal by Löwdin's method, and our own script averages over energy, so counts and shares are approximate.", "A shell's centre is the mean energy of the middle 80% of its filled states, over all its element's atoms, and its marks are the means around their 10% and 90% points. Its count includes its share of the bonds, so a formally empty shell has one too.", "What a shell has below the lowest energy that is counted, as in the 2s bands of N, O and F, is left out, so its count can be short.", "Energies are from the Fermi level, and states are counted down to −12 eV, or −17 for In 5s. A shell may have gaps between its marks, so its centre is a mean and needn't be a level. Weight in a distant band can pull a mark far out, and the centre too.", "Densities of states are of both spins, and are converged to about 5%, except beside narrow peaks and in dips. Those at the Fermi level are averaged over about 0.1 eV, so beside a steep edge they take in its tail.", "The rest of the states lies in shells that aren't named, such as most elements' outer s, or in no orbital, as between the atoms. Most metals' empty p shells aren't projected on, so their neighbours' counts and shares take in part of that weight.", "These states are calculated without spin–orbit coupling, which would split In 5p."], "caution": "The crystal's structure or ground state is in some doubt; see the notes after the results.", "structure": {"cell": {"a": 3.007, "c": 13.317}, "sites": [["Ti", "2g", 0, 0, 0.3192], ["Ti", "2h", "1/3", "2/3", 0.1452], ["Ni", "1a", 0, 0, 0], ["In", "1d", "1/3", "2/3", 0.5], ["N", "2i", "2/3", "1/3", 0.2339]], "relaxed_in": "r²SCAN", "starting_structure": "a calculated one from the Open Quantum Materials Database"}, "values": {"filled_shells": {"Ti 3d": {"electrons_per_atom": 2.7, "centre_eV": -2.45, "lower_mark_eV": -5.9, "upper_mark_eV": -0.2}, "Ni 3d": {"electrons_per_atom": 8.8, "centre_eV": -2.0, "lower_mark_eV": -2.8, "upper_mark_eV": -0.8}, "In 5s": {"electrons_per_atom": 1.1, "centre_eV": -5.94, "lower_mark_eV": -9.5, "upper_mark_eV": -2.1}, "In 5p": {"electrons_per_atom": 2.3, "centre_eV": -3.33, "lower_mark_eV": -7.6, "upper_mark_eV": -1.2}, "N 2p": {"electrons_per_atom": 4.1, "centre_eV": -5.49, "lower_mark_eV": -6.7, "upper_mark_eV": -4.3}}, "states_at_the_fermi_level_per_eV_per_atom": 0.62, "mean_states_per_eV_per_atom_in_ranges_from_the_fermi_level": {"−1.5 to 0 eV": 0.67, "−0.3 to 0 eV": 0.84, "0 to 0.3 eV": 0.55, "0 to 1.5 eV": 0.64}, "shares_at_the_fermi_level_percent": {"Ti 3d": 72, "Ni 3d": 10, "N 2p": 3, "In 5p": 2, "the rest": 13}, "states_at_the_fermi_level_per_eV_per_atom_of_its_element": {"Ti 3d": 0.88, "Ni 3d": 0.51, "In 5s": 0.013, "In 5p": 0.085, "N 2p": 0.076}}, "ground_state": {"method": "r²SCAN", "program": "our DFT code", "energy_above_hull_meV_per_atom": 98, "magnetic_order": "ferromagnetic", "kind_of_order_is_decided_in_this_method": false}, "notes_on_the_results": {"notes": ["Within 1.5 eV of the Fermi level the density of states, per eV and atom and averaged over about 0.1 eV, is highest (1.05) at +1.35 eV. Within 1.5 eV of the Fermi level it is lowest (0.35) at −0.50 eV.", "The remaining notes are on the crystal's structure and ground state.", "The magnetic order is undecided, since the lowest states are too close to rank with confidence. DFT often gives a metal weak moments that the real one lacks, so this one's may not be real."]}, "run_times": {"this_property": ["Our DFT code, r²SCAN single point with density of states (8 atoms, 588 k-points, 3,125-point k-mesh for the density of states, spin-polarised): 54 s on 16 vCPUs (Intel Xeon)."]}}